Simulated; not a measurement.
{"step": "CH3CH2I* → CH2CH2I* + H*", "covered_by": "CH2CHCHCH2*, 2 in the cell, or 2.0 a nm²", "face": "Ru(0001)", "about": "Part of a network of reactions for the thermal atomic layer deposition of Ru on itself. The slab was cut from the crystal at rev-vdW-DF2's lattice (a = 2.711, c = 4.276 Å), and is 6.4 Å thick, with its lowest 50% of atoms held. In rev-vdW-DF2's tests of this slab with Cl, CO and an adatom, a finer k-mesh than the energies' moved an energy of adsorption by up to 0.01 eV (0.5%), a wider cell (where the site was the same) by 0.01 eV (0.6%), and more held layers by 0.07 eV (3.3%), where the percentages are of those energies' mean size.", "method": "Plane-wave PAW DFT in our DFT code. rev-vdW-DF2 made the structures and vibrations, from starts that learned potentials proposed, and r²SCAN+rVV10, optB88-vdW and RPBE are single points on those structures. optB88-vdW is close kin to rev-vdW-DF2, so their agreement shows little. RPBE has no dispersion, so it binds large fragments too weakly, to the slab and to each other. A star marks what is adsorbed. Energies are electronic, with no zero-point energy unless they say so. PET-MAD ran with D3 dispersion. The slab is Ru64, with its lowest 32 atoms held, in a cell of 1.02 nm² by 25 Å, with a dipole correction. Its k-mesh is 2×2 shifted for structures and 3×3 shifted for energies, which are extrapolated from a Gaussian smearing of 0.2 eV. Each energy had a search for lower electronic states. rev-vdW-DF2's also tested for a magnet, and the other methods have spin only where it found one. In a bond or a structure the slab's atoms are marked (s) and the layer's (l), and z is from the slab's highest atom under the layer alone. Atoms count as bonded within 1.22 times the sum of their covalent radii plus 0.1 Å, and hollows of different stacking aren't told apart. Wavenumbers are with the slab held still, so by the reduced mass the stretch of a bond to one of its atoms is too low, by up to about half where that atom is much the lighter. The layer is held still too, so the stretch of a heavy atom's bond to one of its light atoms can be several times too low. The layer's copies are spectators, and whatever the equation names is added to them. Every structure has that same count, which stay whole on the slab but are arranged anew, and its energy is taken against the layer alone, as its own search arranged it, which needn't be the lowest way. What is added can squeeze the spectators into the rest of a small cell, which can cost more than on a wide face at this coverage. Only a metal atom that is added, bare or in a complex, may bond to spectators, and not if one of its ligands is their like. Any other bond to one counts as another species, and so as another step. Whether such a layer would form, or last at a process's temperature, isn't tested here. Each reactant and product is at its lowest found, in a cell of its own with the whole layer.", "the_layer_alone_in_rev-vdW-DF2": {"copies_by_their_bonds": {"C to 1 Ru (×2); C to 2 Ru; C to 3 Ru": 2}}, "search": "The learned potential PET-MAD began 18 scans and 40 guesses with the bonds half made, tried tops in 112 further arrangements of the spectators, and refined the lowest. DFT tried 3 of its lowest paths, and a lower one may exist. Moves between sites, of the spectators too, are taken to be faster than the step.", "known_errors": ["Against 15 barriers of small molecules on Ru, Rh, Ir and NiAl, derived from measurements (three are those of functionals that match molecular beams, one of them RPBE), the mean absolute error was 0.41 eV (46% of the mean size) in rev-vdW-DF2, 0.50 (55%) in r²SCAN+rVV10, 0.35 (39%) in optB88-vdW and 0.16 (18%) in RPBE. On average rev-vdW-DF2 put the 7 from the gas 0.56 eV (77%) too low, the 5 splittings on the surface 0.29 eV (31%) too low and the 3 recombinations 0.28 eV (22%) too high. In rev-vdW-DF2, 29 differences between them of over 0.2 eV (0.87 on average) were 58% off, and 86% had the right sign. So rev-vdW-DF2 missed our pass mark (0.2 eV and 25%, with differences under 50% off and 85% right in sign). RPBE met it. Trends between faces are barely tested. No measured case had a halogen, a precursor or a large ligand, or was on Mo or a silicide.", "That check is of clean faces. Among spectators only two values were checked, water's binding among O on Ru and CO's barrier to burning among O on Rh (with 0.44 of a layer, against the measured 0.5), and the mean absolute error was 0.18 eV (20% of the mean size) in rev-vdW-DF2, 0.33 (37%) in r²SCAN+rVV10, 0.18 (21%) in optB88-vdW and 0.27 (30%) in RPBE. These are too few for a pass.", "A lower arrangement may exist. A fragment that is no step's reactant has seldom had such a start.", "Of 161 random states and tops on covered faces, a search twice as long from another seed found one lower by over 0.1 eV for 29 (18%), by 1.12 eV at most, and only a higher one for 25. It found one for 1 of the 2 that had none.", "In 14 random cases with no spin in the narrower cells, VASP's r²SCAN+rVV10 gave the saddles' heights over their two ends within 0.008 eV of this program's on average (1.0% of their mean size), and 0.04 eV at worst."], "outcome": "The top is a saddle that was converged on DFT's forces, with a negative curvature along its mode. DFT relaxations from its two sides gave the structures before and after it. Those could stop at 0.05 eV/Å, so either may be a shelf and no true minimum. The saddle's mode hardly changes the reacting C–H distance, so it's mainly another motion, such as a turn, a slide or an approach to the slab.", "top_above_the_reactants_eV": {"covered": {"rev-vdW-DF2": 0.16, "r²SCAN+rVV10": 0.11, "optB88-vdW": 0.18, "RPBE": 0.16, "range": "0.07 eV, 46% of their mean size (0.07 eV without RPBE)"}, "clean": {"rev-vdW-DF2": 0.1, "r²SCAN+rVV10": 0.13, "optB88-vdW": 0.11, "RPBE": 0.17}}, "top_above_the_free_molecule_eV": {"covered": {"rev-vdW-DF2": -1.07, "r²SCAN+rVV10": -1.23, "optB88-vdW": -1.13, "RPBE": 0.05, "range": "1.28 eV, 147% of their mean size (0.16 eV without RPBE)", "signs": "differ, but only by RPBE's"}, "clean": {"rev-vdW-DF2": -1.33, "r²SCAN+rVV10": -1.51, "optB88-vdW": -1.28, "RPBE": -0.28}}, "top_above_the_products_eV": {"covered": {"rev-vdW-DF2": -0.07, "r²SCAN+rVV10": -0.03, "optB88-vdW": -0.07, "RPBE": -0.29, "range": "0.26 eV, 226% of their mean size (0.04 eV without RPBE)"}}, "reaction_energy_eV": {"covered": {"rev-vdW-DF2": 0.23, "r²SCAN+rVV10": 0.14, "optB88-vdW": 0.25, "RPBE": 0.46, "range": "0.32 eV, 119% of their mean size (0.11 eV without RPBE)", "signs": "agree"}}, "rise_of_the_top_from_the_clean_face_eV": {"rev-vdW-DF2": 0.25, "r²SCAN+rVV10": 0.28, "optB88-vdW": 0.15, "RPBE": 0.33, "range": "0.18 eV, 71% of their mean size (0.13 eV without RPBE)", "signs": "agree"}, "rates": {"about": "By transition-state theory, at kT/h over the highest in free energy of the top and the two sides, with no tunnelling, diffusion or count of equivalent paths. Where two fragments meet, a constant is per site, and is to be multiplied by both coverages. The adsorbate's atoms vibrate harmonically on a rigid slab, with imaginary modes and those under 50 cm⁻¹ raised to that, which understates the entropy of what is loosely bound. They leave out the layer's own vibrations and the entropy of its arrangements.", "°C": [200, 300, 400], "forward": {"rev-vdW-DF2_zero_point_change_to_the_top_eV": -0.07, "rev-vdW-DF2_prefactor_over_the_top_at_300_°C_per_s": "4.5e+12", "log10_rate_constant_per_s": {"rev-vdW-DF2": [11.1, 11.4, 11.5], "r²SCAN+rVV10": [12.1, 12.2, 12.2], "optB88-vdW": [11.0, 11.2, 11.4], "RPBE": [8.7, 9.4, 9.8], "range": [3.4, 2.8, 2.4], "range_without_RPBE": [1.1, 1.0, 0.8]}}, "backward": "In every method its free energy only falls, so it's at the theory's ceiling of kT/h, about 1e13 per s.", "from_the_gas": {"about": "Of an ideal gas that is trapped at every collision, and then either leaves or takes this step, on 15 sites a nm². It assumes a free way to where the path begins, which may be a ready hole in the layer, so the real chance may be orders of magnitude lower.", "collisions_per_site_and_s_at_10_Pa": [6500.0, 5900.0, 5400.0], "log10_chance_per_collision_if_the_way_in_is_free": {"rev-vdW-DF2": [0.0, 0.0, 0.0], "r²SCAN+rVV10": [0.0, 0.0, 0.0], "optB88-vdW": [0.0, 0.0, 0.0], "RPBE": [-6.7, -6.1, -5.7], "range": [6.7, 6.1, 5.7], "range_without_RPBE": [0.0, 0.0, 0.0]}}}, "in_rev-vdW-DF2": {"apart": {"CH3CH2I*": "I to 3 Ru", "CH2CH2I*": "C to 1 Ru; I to 1 Ru", "H*": "H to 3 Ru"}, "along_the_path": {"before": {"eV_against_the_top_on_the_structures_mesh": -0.01, "parting_C1–H4_Å": 1.11, "bonded": "I to 3 Ru"}, "top": {"eV_against_the_top_on_the_structures_mesh": 0.0, "parting_C1–H4_Å": 1.15, "bonded": "I to 3 Ru"}, "after": {"eV_against_the_top_on_the_structures_mesh": -1.02, "parting_C1–H4_Å": 3.18, "bonded": "H to 3 Ru; I to 3 Ru"}}, "at_the_top": {"bonds_to_the_slab_Å": {"I8–Ru(s)": [2.72, 2.76, 2.88]}, "own_bonds_Å": {"C1–H2": 1.1, "C1–H3": 1.1, "C1–H4": 1.15, "C1–C5": 1.47, "C5–H6": 1.09, "C5–H7": 1.09, "C5–I8": 2.57}, "bader_charge_e": -0.13, "bader_charges_e": {"C1": 0.01, "H2": 0.01, "H3": 0.01, "H4": -0.01, "C5": -0.12, "H6": 0.02, "H7": 0.02, "I8": -0.07}, "work_function_eV": {"the_layer_alone": 3.98, "with_it": 3.67}, "wavenumbers_cm-1": "61i 51 62 74 94 116 125 216 264 596 799 833 954 1071 1153 1266 1336 1396 1426 2310 2930 3014 3026 3113", "to_the_nearest_spectators_Å": ["H2–H(l) 2.33", "I8–H(l) 3.35"], "structure_Å": "C1 0.00 0.00 3.22; H2 0.47 0.95 3.53; H3 0.74 -0.80 3.29; H4 -0.17 0.16 2.10; C5 -1.25 -0.30 3.93; H6 -1.26 -1.13 4.64; H7 -1.89 0.54 4.21; I8 -2.86 -1.39 2.25; Ru(s) -4.32 -2.27 -0.07; Ru(s) -2.96 0.08 -0.04; Ru(s) -1.61 -2.26 -0.05; H(l) 0.43 2.89 2.25; H(l) -0.27 -3.48 2.55"}}, "notes": ["On the clean face, the saddle's mode hardly changes the reacting C–H distance, so it's mainly another motion, such as a turn, a slide or an approach to the slab.", "Past the top further bonds part, to give C2H4* + H* + I*, so the path doesn't end at the equation's products.", "Where a top lies below the reactants or the products, the barrier is only the rise to the higher of those."], "doubts": ["The barrier to getting through the layer from the gas has no estimate here, and may be what limits this step.", "Some of these results are doubtful; see the notes after them."], "notes_on_the_results": {"doubts": ["In rev-vdW-DF2 4 of 5 starts of CH2CH2I* didn't stay as they were. The lowest of those became C2H4* + I*, 1.95 eV below the given state, which may be short-lived."]}, "run_times": ["a search for a fragment's layers with the learned potential PET-MAD (124 atoms): 1,649 s on 16 vCPUs (AMD EPYC).", "anneals by molecular dynamics, and relaxations with a learned potential, and not DFT (84 atoms): 85 s on one shared H100.", "relaxations with a learned potential, and not DFT (84 atoms): 1 s on one shared H100.", "rev-vdW-DF2 relaxation of a slab in our DFT code, 4 runs (84 atoms): 66 to 121 s each on 16 vCPUs (AMD EPYC).", "rev-vdW-DF2 single point on a slab in our DFT code, with a search for lower electronic states, 3 runs (84 to 92 atoms): 29 to 264 s each on 16 vCPUs (AMD EPYC).", "a search for a fragment's poses with the learned potential PET-MAD (72 atoms): 176 s on 16 vCPUs (AMD EPYC).", "a search for a step's saddles with the learned potential PET-MAD, 2 runs (72 to 92 atoms): 587 to 1,358 s each on 16 vCPUs (AMD EPYC).", "a search for a fragment's poses among spectators with the learned potential PET-MAD (92 atoms): 429 s on 16 vCPUs (Intel Xeon).", "rev-vdW-DF2 search for a saddle and its ends in our DFT code, with the learned potential PET-MAD choosing the steps (92 atoms): 2,699 s on 16 vCPUs (Intel Xeon).", "r²SCAN+rVV10 single point on a slab in our DFT code, with a search for lower electronic states, 2 runs (84 to 92 atoms): 136 to 174 s each on 16 vCPUs (AMD EPYC).", "optB88-vdW single point on a slab in our DFT code, with a search for lower electronic states, 2 runs (84 to 92 atoms): 49 to 53 s each on 16 vCPUs (AMD EPYC).", "RPBE single point on a slab in our DFT code, with a search for lower electronic states, 2 runs (84 to 92 atoms): 37 to 116 s each on 16 vCPUs (AMD EPYC, Intel Xeon).", "rev-vdW-DF2 force constants of an adsorbate by finite differences in our DFT code, 2 runs (92 atoms): 340 to 744 s each on 16 vCPUs (AMD EPYC, Intel Xeon)."]}